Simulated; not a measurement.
{"formula": "InSb", "space_group": "F-43m", "property": "sound speeds, the Debye temperature, and rough estimates of the thermal conductivity", "method": {"name": "Christoffel's equation for sound, starting from the crystal as relaxed in AM05", "program": "VASP 6.6.1", "run_in": "AM05", "by_quantity": ["Debye temperature, longitudinal speed of sound, transverse speed of sound: AM05, from the elastic constants"], "in_general": "The elastic constants, from strained cells in the ground state's own method, give the speeds and the Debye temperature. Cahill's model gives the conductivity of a glass, and Slack's formula a rough one for the crystal, with no scattering calculated and the anharmonicity guessed from Poisson's ratio. In our test on 51 measured crystals, with r²SCAN's elastic constants, Slack's was typically off by a factor of 2.6, either way. The ground state's own program gives the stresses. Our own scripts fit the elastic constants to them, and apply the published formulas."}, "structure": {"cell": {"a": 6.539}, "sites": [["In", "4a", 0, 0, 0], ["Sb", "4c", 0.25, 0.25, 0.25]], "relaxed_in": "AM05", "starting_structure": "a measured one from the Crystallography Open Database"}, "values": {"longitudinal_sound_speed_of_a_polycrystal_in_km/s": 3.5, "shear_sound_speed_of_a_polycrystal_in_km/s": 1.95, "Debye_mean_of_the_sound_speeds_in_km/s": 2.15, "highest_sound_speed_in_any_direction_in_km/s": 3.72, "lowest_sound_speed_in_any_direction_in_km/s": 1.59, "acoustic_impedance_of_a_polycrystal_in_MRayl": 19.7, "Debye_temperature_from_the_elastic_constants_in_K": 196, "least_lattice_thermal_conductivity_at_300_K_by_Cahill's_model_in_W/(m_K)": 0.37, "lattice_thermal_conductivity_at_300_K_by_Slack's_formula_in_W/(m_K)": null}, "notes_on_the_results": {"notes": ["Sound, from the elastic constants by VASP's AM05: in a polycrystal 3.50 km/s lengthwise and 1.95 in shear, from a bulk modulus of 40.5 GPa, a shear modulus of 21.4 GPa and a density of 5.62 g/cm³. Its acoustic impedance is 19.7 MRayl.", "The three waves' speeds in km/s are 3.25, 2.23 and 2.23 along a. Over all directions they range from 1.59 to 3.72.", "Debye temperature: 196 K, from a mean speed of 2.15 km/s, which is over the single crystal's directions and weights the slowest waves most.", "Cahill's model gives 0.37 W/(m K) at 300 K for the conductivity that its lattice would have as a glass, which is roughly the least that it could have.", "In AM05 it is a metal, whose electrons carry and scatter heat, so Slack's estimate is left out."]}, "run_times": {"this_calculation": ["The learned potential PET-OMat, finite-difference Hessian to precondition DFT's relaxation, 2 runs (2 atoms): 10 s each on 4 vCPUs (AMD EPYC).", "VASP, AM05 relaxation in a fixed cell for the elastic constants, 2 runs (2 atoms, 18×18×18 k-mesh, 2 steps): 3.0 to 4.3 min each on 16 vCPUs (AMD EPYC).", "Together these used 2.0 vCPU-hours."]}}